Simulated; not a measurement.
{"film": "TiSi2", "face": "C49-TiSi₂(021)", "precursor": "TiCpCl3", "co_reactants": ["SiH2Cl2"], "abbreviations": {"CpH": "cyclopentadiene, C5H6", "Cp": "cyclopentadienyl, C5H5"}, "about": "A calculated cycle of thermal atomic layer deposition (ALD), in growth on one face of the film itself, so it says nothing of nucleation on another material. Its values are calculated, and use a measurement only where they say so. The precursor and the process may never have been tried, and volatility wasn't calculated. * marks an adsorbed species, (g) a gas and (s) a solid. Formulas show which atoms are joined, and no multiple bonds.", "caveat": "In rev-vdW-DF2's tests of this slab with Cl, CO and an adatom, a finer k-mesh than the energies' moved an energy of adsorption by up to 0.010 eV (0.7%), a wider cell (where the site was the same) by 0.01 eV (0.8%), and more held layers by 0.04 eV (3.3%), where the percentages are of those energies' mean size. By rev-vdW-DF2's static energies this ending would take up more Si even at the film's Si-poor limit, so a lone fragment here binds to a face that would probably be partly covered. The solid TiSi2 of a cycle's reactions is the usual form, against which this one's static energy is -0.015 eV an atom in rev-vdW-DF2. The film is taken to be this form of the crystal, though it may grow in another, or be amorphous.", "series": ["Thermal ALD on C49-TiSi₂(021) with SiH2Cl2, in which the metal's precursor changes", "Thermal ALD on C49-TiSi₂(021) from TiCpCl3, in which the co-reactant changes", "Thermal ALD from TiCpCl3 and SiH2Cl2, in which the film or its face changes"], "conditions": "TiCpCl3 at 10 Pa for 2 s, then SiH2Cl2 at 100 Pa for 10 s, each followed by 5 s in vacuum.", "method": {"slab": "The slab was cut from the crystal at rev-vdW-DF2's lattice (a = 3.537, b = 13.585, c = 3.572 Å), and is 8.6 Å thick, with its lowest 56% of atoms held and Si outermost. In rev-vdW-DF2 it had the lowest surface energy, by only 0.1%, of 34 endings of 9 low-index faces that aren't polar, each in its smallest cell, at chemical potentials midway between those of the film's equilibria with its two neighbouring solids.", "dft": "Plane-wave PAW DFT in our DFT code. Each adsorbed fragment and each step was calculated alone on a slab about 11 to 14 Å wide. Learned potentials proposed poses and paths, and rev-vdW-DF2 gave the structures and the adsorbates' harmonic vibrations. r²SCAN+rVV10, optB88-vdW and RPBE are single points on those. optB88-vdW is close kin to rev-vdW-DF2, so their agreement shows little. RPBE has no dispersion, and can leave a molecule unbound on those structures, which acts as a false barrier to its landing, so its kinetics means little for bulky precursors.", "network": "The steps were listed by rule: the loss of each ligand, the scissions of small fragments, chosen transfers of H and of ligands, and the ways to volatile products. A step outside that list may be faster. A metal complex or silane that any of our cycles doses is taken only in the pose in which it lands, even where a step makes it on the face. Some have a form that is lower by 0.2 to about 2 eV, so such a step can be far too slow. A larger ligand breaks down only by the one or two routes that a rough search with the learned potential PET-MAD found easiest, and takes H in one order. That choice matters: for one Ru precursor, adding other cycles' carbon fragments cut the growth 7 to 600 times, and the precursor's own deposition thousands of times.", "rates": "Harmonic transition-state theory, on the adsorbates' own modes less a saddle's lowest, with those under 50 cm⁻¹ raised to that, and ideal gases with their full entropy. There's no tunnelling, and equivalent paths count once. Diffusion and a molecule's landing in its adsorbed state are assumed to have no barrier. An atom joins or leaves a solid, with no barrier, as a bare adatom. On a flat face a lone one usually lies well above the solid, so the last ligand may leave more easily at a real step or island. A metal atom can also do so with one of the face's O, as at a kink, and in a further run with one halogen. Either can give etching, which may or may not be real. Where DFT's layers of a compound film's own elements, or of Al or Zn, gather into islands, atoms also pass straight between those and the solids, which can speed etching as well as growth, though a step's values are a lone adatom's. Other atoms first have to leave theirs.", "simulation": "Our own mean-field rate equations, with 15 sites a nm² and nothing fitted to measurements, ran from the clean face for up to 100 cycles. Residues can go on building up for thousands, so even a growth that isn't marked as still changing may later fall, or stop. By-products never return, one with a metal, Si or B but no C or H leaves no faster than its vapour pressure in that functional allows (where it isn't also a reactant, and the calculated solids and 100 Pa of O2 can make it up; RPBE's is often many powers of ten above the others', and can give false etching), and the face keeps its structure. In a cycle, residues stay on top and block the face, and a solid that their chemical potentials favour is only noted. The precursor was also run by itself, on the steps that all its cycles on this face share, and once more with its metal's carbides, nitrides, oxides and phosphides free to grow and one atomic layer of the film within reach. Any carbon of its own can also become graphite, with no barrier, in a third such run, and in no other. In those three its own O, and its N except on a nitride, are crowded as its other fragments are. No other solid has a surface of its own, so the model can miss the growth of an oxide that ends a real window. The cycles ended sooner only where they repeated exactly, or were very slow to integrate. Any others are marked as still changing if their deposit varied by over 5% plus 0.005 atoms a nm² in the last 30, unless they swing. A swing's mean can depend on the time steps. The metal and each calculated compound of the film's two elements can grow, with no barrier to nucleation or to mixing, though a bare metal atom reaches a compound only through its pure solid, and one atomic layer of the earlier film can react in each cycle, or in the whole of a reactant's run by itself. Many windows rest on that depth. Si or B that nothing takes up stays adsorbed, so its dose limits itself by assumption. Bare foreign adatoms that are under 1e-20 a site name no solid, unless the face also holds islands of them, or bare carbon chains.", "crowding": "A fragment's binding weakens as in DFT's layers of it, or of one with the same two or more atoms other than H, and steeply beyond the densest, which a small cell can make too sharp for a large ligand. Any other, and NH3, is raised by the layer's spreading pressure times its van der Waals footprint, and if it's volatile by at most its binding. Any attraction in DFT's layers is left out, unless single atoms gather into islands. A gas with a calculated vapour pressure counts as volatile above 1e-4 Pa, a sharp switch that can itself start or stop the growth. Only this cycle's own layers lend their curves, so another cycle on this face may crowd the same fragment differently. A molecule that may lie on top of the layer takes almost no room, so one that evaporates slowly can pile up past a layer. A metal complex's saddle is raised as its reactants are, and any other by the mean of its two sides. There are no hydrogen bonds between unlike species, so NH3 and H2O are hindered too much. In 5678 of our rev-vdW-DF2 calculations of a fragment or a saddle in a layer of another, made after this rule was chosen, the mean rise was 0.52 eV, and 0.80 eV by this rule, whose mean error was 0.50 eV (77% of the rises' mean size). 40% of those layers were of O, CO, Cl or F, and 75% on pure metals. A full layer can jam, since a step's products need their whole size in it, which can give a false lack of growth. Growth can be very sensitive to those sizes: making one residue 7% smaller cut one cycle's a hundredfold, and giving fragments that differ only in H their own sizes, in place of one, moved some onsets by over 200 K, in several functionals alike. The model also assumes that H crowds only H, that bare metal atoms crowd only each other, that a co-reactant's own O, N, halogen, Si, B, Al or Zn species crowd only each other (but for O beside a halide or oxide precursor), and that all the rest crowd each other. In DFT's layers those groups do crowd each other. The assumption stands in for a real layer's defects and for reactions on top of it, so the groups' amounts can add up to more than a real face holds. One further run has a single group. Where a layer was calculated in two cells, and its lone fragment binds more strongly in the wider one than in the narrower, that gain is left out, as is any smaller repulsion."}, "checks_against_measurements": ["This model missed our pass mark against published processes (70% of each outcome right, and temperatures within 50 K, better than guessing their median and 75% in order). So did an earlier version, whose cases guided its changes. It ran at its own doses, on flat faces, and is fitted to no case, but wasn't built blind to any. Growth counted, self-limited or not, at any temperature that the paper tried, unless one foreign solid stayed favoured. The figures are rev-vdW-DF2's. Its new cases are too few for a pass. Of 6 processes that grew the metal, it grew it in 3, but all of those are just old cases with one more dose. In 6 that grew an oxide or a nitride, it grew no metal, but nothing else either. For 7 precursors, its temperatures of decomposition were a mean 219 K from the published ones (42% of the absolute temperature; +162 K with its sign), or 120 K (23%; +40 K) if their carbon can become graphite, against 85 K for guessing their median. Many of the published ones are only upper bounds, and one is disputed. On the old cases, which are no test of the changes, it grew the metal in 19 of the 24 that did (RPBE in 4, and rev-vdW-DF2 in 2 if every adsorbate crowds every other), and wrongly in 3 of the 11 that didn't. It was off by 78 K (16%; +58 K) in 18 lowest reported temperatures of growth, against 47 K for guessing, and by 267 K (50%; +255 K) in 8 of decomposition, or 126 K (24%; +37 K) with graphite, against 86 K. Temperatures outside 50 to 650 °C count as those ends, and without graphite 9 of the 15 precursors didn't decompose below 650 °C. Most of the processes that grew the metal burn the ligands of Ru, Rh or Ir, and none confirms the model's growth from a chloride, or of a silicide or an aluminide.", "The model also missed our pass mark on published processes for Co, Cu, Ni, Pt, W and four nitrides, with no silicide or aluminide among them. They were listed beforehand, but the model was then changed after runs on closely related cycles, and a few weren't calculated. In rev-vdW-DF2 it grew the metal in 13 of 15 that did (7 if every adsorbate crowds every other, and 4 in RPBE), though two of those were only a Cu precursor's own decomposition. The count stayed at 13 until more of nitrogen's steps were added, which made it 14, but that came after these results had been seen, so the gain is no test. It grew the metal in just 2 of 12 more that had been set aside as poorer tests. It grew a conducting nitride in 2 of 10 that did, and only from 450 °C. Of 28 that gave an oxide, another nitride or nothing, it wrongly grew the conductor in 11 (4 with that crowding), and nothing in 14. With O₂ or O₃ as the only co-reactant, all 12 processes of Co, Cu, Ni and W really gave oxides, but it gave the metal in 7. It was off by a mean 122 K (23% of the absolute temperature; +89 K with its sign) in 11 lowest reported temperatures of growth, most of all on the nitrides, against 79 K for guessing their median. In 11 temperatures of decomposition, many only bounds and none on Cu or Ni, it was off by 264 K (51%; +264 K), or 135 K (26%; +84 K) with graphite, against 66 K. Those figures count as 650 °C the 2 that didn't grow below that, and the 7 that didn't decompose (1 with graphite).", "Against the tabulated enthalpies of 26 whole reactions of 12 precursors (halides, carbonyls and RuO₄), for each molecule of precursor, the mean absolute error was 1.57 eV (47% of the mean size) in rev-vdW-DF2, 1.59 (47%) in r²SCAN+rVV10, 1.94 (57%) in optB88-vdW and 1.76 (52%) in RPBE. Every one was too far uphill in every method, so the methods' spread doesn't show this error. VASP repeated three of them in all but RPBE, and was a further 0.05 to 0.36 eV uphill (2% to 13% of the error). In rev-vdW-DF2, 93 differences between them of over 0.3 eV (5.1 on average) were 15% off, and 95% had the right sign. So rev-vdW-DF2 missed our pass mark (0.5 eV and 15%). For 3 that burn two precursors' ligands, the mean absolute error was 5.53 eV (8.9% of the mean size) in rev-vdW-DF2, 4.46 (7.1%) in r²SCAN+rVV10, 5.67 (9.1%) in optB88-vdW and 4.88 (7.8%) in RPBE. So rev-vdW-DF2 missed our pass mark (the same).", "Against 15 barriers of small molecules on Ru, Rh, Ir and NiAl, derived from measurements (three are those of functionals that match molecular beams, one of them RPBE), the mean absolute error was 0.41 eV (46% of the mean size) in rev-vdW-DF2, 0.50 (55%) in r²SCAN+rVV10, 0.35 (39%) in optB88-vdW and 0.16 (18%) in RPBE. On average rev-vdW-DF2 put the 7 from the gas 0.56 eV (77%) too low, the 5 splittings on the surface 0.29 eV (31%) too low and the 3 recombinations 0.28 eV (22%) too high. In rev-vdW-DF2, 29 differences between them of over 0.2 eV (0.87 on average) were 58% off, and 86% had the right sign. So rev-vdW-DF2 missed our pass mark (0.2 eV and 25%, with differences under 50% off and 85% right in sign). RPBE met it. Trends between faces are barely tested. No measured case had a halogen, a precursor or a large ligand, or was on Mo or a silicide.", "Against 9 binding energies of H, O and small molecules on Ru, Rh and Ir, derived from measurements, the mean absolute error was 0.33 eV (29% of the mean size) in rev-vdW-DF2, 0.49 (43%) in r²SCAN+rVV10, 0.33 (29%) in optB88-vdW and 0.29 (25%) in RPBE. In rev-vdW-DF2, all of them were too strong. RPBE's error is mostly that of NH₃ and two alkanes, which it binds too weakly or not at all. In rev-vdW-DF2, 7 differences between them of over 0.2 eV (0.61 on average) were 25% off, and 100% had the right sign. So rev-vdW-DF2 missed our pass mark (0.2 eV and 25%, with differences under 50% off and 85% right in sign). Trends between faces are barely tested. No measured case had a halogen, a precursor or a large ligand, or was on Mo or a compound."], "this_network": {"fragments": 89, "steps": {"with a saddle": 115, "with no saddle on their lowest proposed path": 2, "with an estimated top": 5, "dropped, since a fragment of theirs falls apart by itself": 1}, "layers": 14}, "how_steps_are_given": "Each functional's list is the reaction energy and the barrier (electronic, in eV), and log10 of the rate constant per second at 200, 300 and 400 °C. All are for the bare face, and count from reactants that lie apart, so crowding changes them. A rate is the constant times each reactant's coverage, and a landing's is for one site at its dose's pressure. The bonds and the prefactor are rev-vdW-DF2's, and the prefactor goes with the electronic barrier at 300 °C. The lists of fastest steps rank only scissions, chosen transfers and desorption, and not additions or most other reverse steps, which may be faster.", "cycle": {"simulation": "rev-vdW-DF2's at 400 °C", "outcome": "no growth of TiSi2, with solid C favoured", "route": "A closed route for one unit of film, which doesn't run at any useful rate. It's pieced together from the commonest steps in any of that simulation's cycles, with a preference for taking up a co-reactant and for ordinary by-products.", "net": {"reaction": "TiCpCl3(g) + 17/3 SiH2Cl2(g) → TiSi2(s) + 5/3 CH3CCH(g) + 11/3 SiCl2(g) + 4/3 H2(g) + 7 HCl(g)", "electronic energy, and free energy at 200, 300 and 400 °C with each gas at 1 bar, in eV": {"rev-vdW-DF2": [13.12, 7.99, 7.0, 6.01], "r²SCAN+rVV10": [14.99, 9.86, 8.87, 7.88], "optB88-vdW": [13.76, 8.63, 7.64, 6.65], "RPBE": [12.39, 7.26, 6.27, 5.28]}, "agreement": "The functionals agree on the sign at 300 °C, where they differ by up to 2.60 eV, or 35% of its mean size.", "by_other_methods": {"about": "Enthalpy at 298 K, partly from measurement. The gases and the solid's free atoms are in each method, in Gaussians, with rev-vdW-DF2's vibrations. The atoms condense by their elements' measured enthalpies of sublimation (CRC Handbook, 2000), and a compound forms from its elements in rev-vdW-DF2. It has no spin–orbit coupling, whose lowering of a heavy atom would put deposition further downhill. No rate or simulation uses it. Against the tabulated enthalpies of 12 reductions of gaseous halides and oxides by H₂, the mean absolute error was 0.46 eV (20% of the mean size) in ωB97M-V, 0.55 (23%) in ωB97M(2) and 0.35 (15%) in CCSD(T). So ωB97M-V missed our pass mark (0.5 eV and 15%). On the 26 reactions by which the slabs' methods were checked, the mean absolute error was 0.72 eV (21% of the mean size) in ωB97M-V, 0.85 (25%) in ωB97M(2) and 0.32 (9.4%) in CCSD(T). On the 3 that burn ligands, the mean absolute error was 1.68 eV (2.7% of the mean size) in ωB97M-V, 1.68 (2.7%) in ωB97M(2) and 0.32 (2.1%) in CCSD(T) (on the 1 that gave a value). No scored case had Rh or Ir.", "enthalpy_at_25_°C_eV": {"CCSD(T)": 12.97, "ωB97M-V": 12.36, "ωB97M(2)": 13.0}}}, "doses": [{"dose": "TiCpCl3", "sum": "TiCpCl3(g) + 7/2 Si* → TiSi2(s) + 3/2 SiCl2(g) + CCHCHC* + 1/3 CHCC* + 4/3 H2(g)", "steps": [{"step": "TiCpCl3(g) → TiCpCl3*", "rev-vdW-DF2": [-0.49, 0.0, 3.7, 3.5, 3.0], "r²SCAN+rVV10": [-0.74, 0.0, 3.7, 3.7, 3.7], "optB88-vdW": [-0.54, 0.0, 3.7, 3.7, 3.4], "RPBE": [0.87, 0.87, -10.3, -8.5, -7.2]}, {"step": "TiCpCl3* → TiCpCl2* + Cl*", "note": "Its top is the highest of several saddles.", "rev-vdW-DF2": [-1.94, 0.15, 10.8, 11.1, 11.2], "r²SCAN+rVV10": [-1.85, 0.2, 10.2, 10.6, 10.8], "optB88-vdW": [-1.88, 0.16, 10.6, 10.9, 11.1], "RPBE": [-1.34, 0.19, 10.3, 10.7, 10.9], "bonds_at_the_saddle": "Ti–Cl 2.43 Å", "log10_prefactor": 12.3}, {"step": "TiCpCl2* → TiCpCl* + Cl*", "rev-vdW-DF2": [-0.1, 1.06, 2.2, 4.1, 5.5], "r²SCAN+rVV10": [-0.15, 1.01, 2.7, 4.6, 5.9], "optB88-vdW": [-0.02, 1.13, 1.4, 3.5, 4.9], "RPBE": [-0.1, 0.61, 7.0, 8.1, 8.9], "bonds_at_the_saddle": "Ti–Cl 3.03 Å", "log10_prefactor": 13.5}, {"step": "TiCpCl* → TiCl* + (Cp)*", "note": "Its top is the highest of several saddles.", "rev-vdW-DF2": [1.04, 1.42, -1.0, 1.6, 3.4], "r²SCAN+rVV10": [1.1, 1.43, -1.1, 1.6, 3.4], "optB88-vdW": [1.06, 1.45, -1.3, 1.4, 3.2], "RPBE": [0.79, 1.04, 3.2, 5.0, 6.3], "bonds_at_the_saddle": "Ti–C 3.35 Å", "log10_prefactor": 14.1}, {"step": "(Cp)* → cyclo[CCHCHCHCH]* + H*", "rev-vdW-DF2": [-0.24, 0.86, 5.6, 7.0, 7.9], "r²SCAN+rVV10": [0.94, 4.7, 6.2, 7.3], "optB88-vdW": [-0.09, 0.89, 5.3, 6.7, 7.7], "RPBE": [0.19, 0.8, 6.3, 7.5, 8.4], "bonds_at_the_saddle": "C–H 1.65 Å", "log10_prefactor": 14.5}, {"step": "cyclo[CCHCHCHCH]* → cyclo[CCCHCHCH]* + H*", "rev-vdW-DF2": [-0.4, 0.26, 11.3, 11.6, 11.8], "r²SCAN+rVV10": [-0.45, 0.28, 11.0, 11.4, 11.7], "optB88-vdW": [-0.4, 0.26, 11.3, 11.6, 11.9], "RPBE": [-0.39, 0.07, 13.0, 13.1, 13.1], "bonds_at_the_saddle": "C–H 1.54 Å", "log10_prefactor": 13.9}, {"step": "cyclo[CCCHCHCH]* → CCHCHCHC*", "rev-vdW-DF2": [0.38, 1.5, -1.7, 1.1, 3.0], "r²SCAN+rVV10": [1.6, -2.7, 0.2, 2.3], "optB88-vdW": [0.31, 1.4, -0.6, 2.0, 3.8], "RPBE": [0.23, 1.25, 1.0, 3.3, 4.9], "bonds_at_the_saddle": "C–C 1.97 Å", "log10_prefactor": 14.3}, {"step": "CCHCHCHC* → CHCHCHC* + C*", "rev-vdW-DF2": [-0.29, 1.02, 2.1, 4.0, 5.4], "r²SCAN+rVV10": [-0.24, 1.11, 1.2, 3.2, 4.7], "optB88-vdW": [-0.28, 0.94, 3.0, 4.7, 6.0], "RPBE": [0.06, 1.01, 2.2, 4.1, 5.4], "bonds_at_the_saddle": "C–C 2.16 Å", "log10_prefactor": 13.0}, {"step": "CHCHCHC* → CCHCHC* + H*", "rev-vdW-DF2": [0.05, 0.71, 7.0, 8.0, 8.8], "r²SCAN+rVV10": [-0.16, 0.75, 6.5, 7.7, 8.5], "optB88-vdW": [0.01, 0.76, 6.4, 7.5, 8.4], "RPBE": [-0.06, 0.76, 6.4, 7.6, 8.4], "bonds_at_the_saddle": "C–H 1.63 Å", "log10_prefactor": 14.3}, {"step": "TiCl* → Ti* + Cl*", "rev-vdW-DF2": [0.67, 1.21, -0.9, 1.4, 2.9], "r²SCAN+rVV10": [0.66, 1.35, -2.4, 0.1, 1.9], "optB88-vdW": [0.74, 1.2, -0.8, 1.4, 3.0], "RPBE": [0.89, 1.53, -4.3, -1.5, 0.5], "bonds_at_the_saddle": "Ti–Cl 2.95 Å", "log10_prefactor": 12.0}, {"step": "Cl* + Si* → SiCl*", "times": "3/2", "rev-vdW-DF2": [0.18, 0.89, 3.2, 4.9, 6.0], "r²SCAN+rVV10": [0.22, 1.03, 1.7, 3.6, 4.9], "optB88-vdW": [0.23, 0.97, 2.3, 4.1, 5.4], "RPBE": [-0.05, 0.72, 5.0, 6.3, 7.2], "bonds_at_the_saddle": "Si–Cl 2.57 Å", "log10_prefactor": 12.7}, {"step": "SiCl* + Cl* → SiCl2*", "times": "3/2", "rev-vdW-DF2": [0.72, 1.12, 0.7, 2.8, 4.3], "r²SCAN+rVV10": [0.73, 1.32, -1.5, 1.0, 2.7], "optB88-vdW": [0.6, 1.06, 1.4, 3.3, 4.7], "RPBE": [0.56, 1.22, -0.4, 1.9, 3.5], "bonds_at_the_saddle": "Si–Cl 2.38 Å", "log10_prefactor": 12.6}, {"step": "SiCl2* → SiCl2(g)", "times": "3/2", "rev-vdW-DF2": [2.13, 2.13, -4.8, -1.1, 1.5], "r²SCAN+rVV10": [2.53, 2.53, -9.1, -4.6, -1.5], "optB88-vdW": [2.08, 2.08, -4.3, -0.7, 1.9], "RPBE": [1.49, 1.49, 2.0, 4.5, 6.3], "log10_prefactor": 17.6}, {"step": "2 H* → H2*", "times": "4/3", "note": "Its top is the highest of several saddles.", "rev-vdW-DF2": [0.77, 0.95, 3.6, 5.5, 6.8], "r²SCAN+rVV10": [0.99, 1.16, 1.5, 3.7, 5.3], "optB88-vdW": [0.72, 0.92, 4.0, 5.9, 7.1], "RPBE": [0.57, 0.84, 4.9, 6.5, 7.7], "bonds_at_the_saddle": "H–H 0.77 Å", "log10_prefactor": 13.9}, {"step": "H2* → H2(g)", "times": "4/3", "rev-vdW-DF2": [0.05, 0.05, 11.1, 11.0, 11.0], "r²SCAN+rVV10": [0.04, 0.04, 11.2, 11.1, 11.0], "optB88-vdW": [0.06, 0.06, 11.0, 10.9, 10.9], "RPBE": [-0.01, 0.0, 11.7, 11.5, 11.4], "log10_prefactor": 11.5}, {"step": "Ti* → Ti(s)", "reaction_energy_eV": {"rev-vdW-DF2": 0.47, "r²SCAN+rVV10": 0.6, "optB88-vdW": 0.43, "RPBE": 0.49}}, {"step": "1/2 Ti(s) + Si* → 1/2 TiSi2(s)", "times": "2", "reaction_energy_eV": {"rev-vdW-DF2": -0.81, "r²SCAN+rVV10": -0.82, "optB88-vdW": -0.71, "RPBE": -0.78}}, {"step": "2 C* → C2*", "times": "2/3", "rev-vdW-DF2": [0.84, 1.72, -5.1, -1.9, 0.3], "r²SCAN+rVV10": [0.97, 1.95, -7.5, -3.9, -1.4], "optB88-vdW": [0.97, 1.79, -5.8, -2.5, -0.2], "RPBE": [0.67, 1.69, -4.8, -1.6, 0.5], "bonds_at_the_saddle": "C–C 1.94 Å", "log10_prefactor": 13.2}, {"step": "C2* + H* → CHC*", "times": "1/3", "rev-vdW-DF2": [-0.37, 0.89, 4.1, 5.8, 6.9], "r²SCAN+rVV10": [-0.26, 1.03, 2.7, 4.5, 5.9], "optB88-vdW": [-0.4, 0.88, 4.2, 5.8, 6.9], "RPBE": [-0.35, 0.99, 3.0, 4.9, 6.1], "bonds_at_the_saddle": "C–H 1.50 Å", "log10_prefactor": 13.6}, {"step": "CHC* → CH* + C*", "times": "1/3", "rev-vdW-DF2": [-0.67, 0.79, 4.9, 6.3, 7.3], "r²SCAN+rVV10": [-0.9, 0.72, 5.7, 7.0, 7.9], "optB88-vdW": [-0.71, 0.8, 4.8, 6.2, 7.2], "RPBE": [-0.62, 0.78, 5.0, 6.4, 7.4], "bonds_at_the_saddle": "C–C 1.98 Å", "log10_prefactor": 13.3}, {"step": "C2* + CH* → CHCC*", "times": "1/3", "rev-vdW-DF2": [-0.15, 1.34, -1.1, 1.4, 3.2], "r²SCAN+rVV10": [-0.05, 1.63, -4.2, -1.2, 1.0], "optB88-vdW": [-0.21, 1.31, -0.7, 1.7, 3.4], "RPBE": [-0.09, 1.5, -2.8, 0.0, 1.9], "bonds_at_the_saddle": "C–C 2.12 Å", "log10_prefactor": 13.2}]}, {"dose": "SiH2Cl2", "sum": "17/3 SiH2Cl2(g) + CCHCHC* + 1/3 CHCC* → 5/3 CH3CCH(g) + 13/6 SiCl2(g) + 7 HCl(g) + 7/2 Si*", "steps": [{"step": "SiH2Cl2(g) → SiH2Cl2*", "times": "17/3", "rev-vdW-DF2": [-0.33, 0.0, 4.9, 4.8, 4.6], "r²SCAN+rVV10": [-0.33, 0.0, 4.9, 4.9, 4.6], "optB88-vdW": [-0.41, 0.0, 4.9, 4.9, 4.8], "RPBE": [0.16, 0.16, 0.0, 0.5, 0.9]}, {"step": "CCHCHC* → CHCHC* + C*", "rev-vdW-DF2": [-0.46, 1.37, -1.1, 1.4, 3.2], "r²SCAN+rVV10": [-0.46, 1.48, -2.2, 0.5, 2.4], "optB88-vdW": [-0.51, 1.33, -0.6, 1.8, 3.5], "RPBE": [-0.29, 1.39, -1.3, 1.2, 3.0], "bonds_at_the_saddle": "C–C 2.14 Å", "log10_prefactor": 13.5}, {"step": "SiH2Cl2* → SiHCl2* + H*", "times": "17/3", "note": "Its lowest proposed path had no saddle. Any further barrier is the height of a pose on that path over the lowest one.", "rev-vdW-DF2": [-1.03, 0.04, 12.2, 12.4, 12.4], "r²SCAN+rVV10": [-1.17, 0.05, 12.1, 12.2, 12.3], "optB88-vdW": [-0.89, 0.09, 11.7, 11.9, 12.0], "RPBE": [-0.62, 0.23, 10.2, 10.6, 11.0], "log10_prefactor": 12.7}, {"step": "SiHCl2* → SiCl2* + H*", "times": "17/3", "rev-vdW-DF2": [-0.21, 0.46, 8.7, 9.5, 10.0], "r²SCAN+rVV10": [-0.31, 0.57, 7.6, 8.5, 9.2], "optB88-vdW": [-0.16, 0.48, 8.5, 9.3, 9.9], "RPBE": [-0.25, 0.52, 8.2, 9.0, 9.6], "bonds_at_the_saddle": "Si–H 2.22 Å", "log10_prefactor": 13.6}, {"step": "SiCl2* → SiCl* + Cl*", "times": "7/2", "rev-vdW-DF2": [-0.72, 0.4, 8.2, 9.0, 9.5], "r²SCAN+rVV10": [-0.73, 0.6, 6.2, 7.3, 8.0], "optB88-vdW": [-0.6, 0.45, 7.7, 8.5, 9.1], "RPBE": [-0.56, 0.66, 5.4, 6.7, 7.5], "bonds_at_the_saddle": "Si–Cl 2.38 Å", "log10_prefactor": 12.5}, {"step": "SiCl2* → SiCl2(g)", "times": "13/6", "values": "as above"}, {"step": "CHCHC* → CHCC* + H*", "rev-vdW-DF2": [0.44, 1.53, -1.4, 1.2, 3.0], "r²SCAN+rVV10": [0.39, 1.6, -2.2, 0.5, 2.4], "optB88-vdW": [0.44, 1.59, -2.0, 0.7, 2.6], "RPBE": [0.52, 1.63, -2.5, 0.3, 2.2], "bonds_at_the_saddle": "C–H 1.34 Å", "log10_prefactor": 14.6}, {"step": "SiCl* → Cl* + Si*", "times": "7/2", "rev-vdW-DF2": [-0.18, 0.71, 5.0, 6.3, 7.2], "r²SCAN+rVV10": [-0.22, 0.82, 3.9, 5.4, 6.4], "optB88-vdW": [-0.23, 0.74, 4.7, 6.0, 7.0], "RPBE": [0.05, 0.78, 4.3, 5.7, 6.7], "bonds_at_the_saddle": "Si–Cl 2.57 Å", "log10_prefactor": 12.6}, {"step": "Cl* + H* → HCl*", "times": "7", "rev-vdW-DF2": [1.66, 1.71, -4.5, -1.3, 0.9], "r²SCAN+rVV10": [1.87, 1.92, -6.7, -3.1, -0.7], "optB88-vdW": [1.63, 1.7, -4.3, -1.2, 1.0], "RPBE": [1.31, 1.49, -2.0, 0.7, 2.6], "bonds_at_the_saddle": "Cl–H 1.43 Å", "log10_prefactor": 13.7}, {"step": "HCl* → HCl(g)", "times": "7", "rev-vdW-DF2": [0.25, 0.25, 11.9, 12.2, 12.4], "r²SCAN+rVV10": [0.24, 0.24, 11.9, 12.2, 12.4], "optB88-vdW": [0.28, 0.28, 11.5, 11.9, 12.2], "RPBE": [0.01, 0.01, 13.0, 13.1, 13.1], "log10_prefactor": 14.4}, {"step": "C* + H* → CH*", "times": "1/3", "rev-vdW-DF2": [-0.19, 1.31, -0.4, 2.0, 3.7], "r²SCAN+rVV10": [-0.19, 1.48, -2.2, 0.5, 2.4], "optB88-vdW": [-0.15, 1.36, -0.9, 1.6, 3.3], "RPBE": [-0.3, 1.27, 0.0, 2.3, 3.9], "bonds_at_the_saddle": "C–H 1.61 Å", "log10_prefactor": 13.5}, {"step": "2 C* → C2*", "times": "1/3", "values": "as above"}, {"step": "C2* + CH* → CHCC*", "times": "1/3", "values": "as above"}, {"step": "CHCC* + H* → CH2CC*", "times": "5/3", "rev-vdW-DF2": [0.19, 1.11, 1.7, 3.7, 5.1], "r²SCAN+rVV10": [0.24, 1.19, 0.9, 3.0, 4.5], "optB88-vdW": [0.18, 1.13, 1.5, 3.5, 4.9], "RPBE": [0.06, 1.05, 2.3, 4.2, 5.5], "bonds_at_the_saddle": "C–H 1.59 Å", "log10_prefactor": 13.5}, {"step": "CH2CC* + H* → CH3CC*", "times": "5/3", "rev-vdW-DF2": [-0.23, 0.86, 3.5, 5.1, 6.1], "r²SCAN+rVV10": [-0.08, 1.06, 1.4, 3.3, 4.6], "optB88-vdW": [-0.23, 0.93, 2.8, 4.5, 5.7], "RPBE": [-0.37, 0.95, 2.6, 4.3, 5.5], "bonds_at_the_saddle": "C–H 1.61 Å", "log10_prefactor": 12.6}, {"step": "CH3CC* + H* → CH3CCH*", "times": "5/3", "rev-vdW-DF2": [-0.02, 0.44, 8.3, 9.1, 9.7], "r²SCAN+rVV10": [-0.08, 0.49, 7.8, 8.7, 9.3], "optB88-vdW": [-0.04, 0.48, 7.9, 8.8, 9.4], "RPBE": [-0.19, 0.45, 8.2, 9.0, 9.6], "bonds_at_the_saddle": "C–H 1.54 Å", "log10_prefactor": 13.0}, {"step": "CH3CCH* → CH3CCH(g)", "times": "5/3", "rev-vdW-DF2": [2.24, 2.24, -5.2, -1.2, 1.6], "r²SCAN+rVV10": [2.43, 2.43, -7.2, -2.9, 0.2], "optB88-vdW": [2.18, 2.18, -4.5, -0.6, 2.1], "RPBE": [1.4, 1.4, 3.7, 6.1, 7.8], "log10_prefactor": 18.5}]}]}, "competing_reactions": {"fastest_steps_of_each_reactant_and_ligand": {"TiCpCl3*": [{"step": "TiCpCl3* → TiCpCl3(g)", "rev-vdW-DF2": [0.49, 0.49, 12.5, 13.1, 13.1], "r²SCAN+rVV10": [0.74, 0.74, 9.9, 11.1, 11.9], "optB88-vdW": [0.54, 0.54, 12.1, 12.9, 13.1], "RPBE": [-0.87, 0.0, 13.0, 13.1, 13.1], "log10_prefactor": 17.4}, {"step": "TiCpCl3* → TiCpCl2* + Cl*", "values": "as above"}, {"step": "TiCpCl3* + Si* → TiCpCl2* + SiCl*", "rev-vdW-DF2": [-1.77, 7.9, 8.6, 9.0], "r²SCAN+rVV10": [-1.63, 0.56, 5.4, 6.4, 7.2], "optB88-vdW": [-1.66, 0.33, 7.8, 8.5, 8.9], "RPBE": [-1.39, 0.46, 6.5, 7.3, 7.9], "bonds_at_the_saddle": "Ti–Cl 2.45 Å, Cl–Si 2.32 Å", "log10_prefactor": 11.4}], "SiH2Cl2*": [{"step": "SiH2Cl2* → SiH2Cl2(g)", "rev-vdW-DF2": [0.33, 0.33, 12.7, 13.1, 13.1], "r²SCAN+rVV10": [0.33, 0.33, 12.7, 13.1, 13.1], "optB88-vdW": [0.41, 0.41, 11.8, 12.4, 12.7], "RPBE": [-0.16, 0.0, 13.0, 13.1, 13.1], "log10_prefactor": 15.9}, {"step": "SiH2Cl2* → SiHCl2* + H*", "values": "as above"}, {"step": "SiH2Cl2* → SiH2Cl* + Cl*", "note": "Its top is the highest of several saddles.", "rev-vdW-DF2": [-1.32, 0.3, 8.7, 9.2, 9.5], "r²SCAN+rVV10": [-1.44, 0.41, 7.5, 8.2, 8.7], "optB88-vdW": [-1.19, 0.47, 7.0, 7.8, 8.3], "RPBE": [-0.82, 0.83, 3.1, 4.6, 5.6], "bonds_at_the_saddle": "Cl–Si 2.56 Å", "log10_prefactor": 11.8}], "(Cp)*": [{"step": "(Cp)* → cyclo[CCHCHCHCH]* + H*", "values": "as above"}, {"step": "(Cp)* → CHCHCHCHCH*", "rev-vdW-DF2": [-0.21, 0.87, 4.2, 5.6, 6.6], "r²SCAN+rVV10": [-0.2, 0.88, 4.1, 5.5, 6.5], "optB88-vdW": [-0.12, 0.97, 3.1, 4.7, 5.9], "RPBE": [0.16, 1.16, 1.1, 3.1, 4.4], "bonds_at_the_saddle": "C–C 2.21 Å", "log10_prefactor": 13.3}]}, "the_precursor_alone": {"about": "One dose and purge of the precursor on the clean face at 400 °C, in rev-vdW-DF2's simulation.", "gases_given_off_less_taken_up_per_nm2": {"H2(g)": 2.0, "TiCpCl3(g)": -0.86, "TiCl4(g)": 0.62, "TiCl3(g)": 0.034}, "left_on_each_nm2": {"Si*": 3.8, "C*": 3.5, "CHCC*": 0.19, "C2*": 0.088}, "one_of_its_routes": "1/4 TiSi2(s) + TiCpCl3(g) → 1/2 TiSi(s) + 3/4 TiCl4(g) + CHCC* + 2 H2(g) + 2 C*", "steps": [{"step": "TiCpCl3(g) → TiCpCl3*", "values": "as above"}, {"step": "TiCpCl3* → TiCpCl2* + Cl*", "values": "as above"}, {"step": "TiCpCl2* → TiCpCl* + Cl*", "values": "as above"}, {"step": "TiCpCl* → TiCl* + (Cp)*", "values": "as above"}, {"step": "(Cp)* → cyclo[CCHCHCHCH]* + H*", "values": "as above"}, {"step": "cyclo[CCHCHCHCH]* → cyclo[CCCHCHCH]* + H*", "values": "as above"}, {"step": "cyclo[CCCHCHCH]* → CCHCHCHC*", "values": "as above"}, {"step": "CCHCHCHC* → CHCHCHC* + C*", "values": "as above"}, {"step": "CHCHCHC* → CCHCHC* + H*", "values": "as above"}, {"step": "CCHCHC* → CHCHC* + C*", "values": "as above"}, {"step": "CHCHC* → CHCC* + H*", "values": "as above"}, {"step": "TiCl* → Ti* + Cl*", "times": "1/4", "values": "as above"}, {"step": "TiCl* + Cl* → TiCl2*", "times": "3/4", "rev-vdW-DF2": [0.61, 6.3, 7.5, 8.2], "r²SCAN+rVV10": [0.4, 0.54, 7.1, 8.1, 8.8], "optB88-vdW": [0.3, 0.57, 6.8, 7.8, 8.6], "RPBE": [0.35, 0.37, 8.9, 9.6, 10.1], "bonds_at_the_saddle": "Ti–Cl 3.16 Å", "log10_prefactor": 12.8}, {"step": "TiCl2* + Cl* → TiCl3*", "times": "3/4", "rev-vdW-DF2": [0.18, 0.63, 5.9, 7.1, 7.9], "r²SCAN+rVV10": [0.18, 0.71, 5.0, 6.3, 7.3], "optB88-vdW": [0.02, 0.45, 7.8, 8.6, 9.2], "RPBE": [0.4, 0.49, 7.4, 8.3, 9.0], "bonds_at_the_saddle": "Ti–Cl 3.35 Å", "log10_prefactor": 12.6}, {"step": "TiCl3* + Cl* → TiCl4*", "times": "3/4", "rev-vdW-DF2": [1.39, 1.39, -0.5, 2.0, 3.7], "r²SCAN+rVV10": [1.55, 1.55, -1.8, 0.9, 2.8], "optB88-vdW": [1.29, 1.31, -0.1, 2.3, 4.0], "RPBE": [0.34, 0.88, 4.5, 6.1, 7.2], "bonds_at_the_saddle": "Ti–Cl 2.37 Å", "log10_prefactor": 14.3}, {"step": "TiCl4* → TiCl4(g)", "times": "3/4", "rev-vdW-DF2": [0.44, 0.44, 11.6, 12.2, 12.6], "r²SCAN+rVV10": [0.45, 0.45, 11.5, 12.1, 12.5], "optB88-vdW": [0.56, 0.56, 10.3, 11.2, 11.7], "RPBE": [-0.24, 0.0, 13.0, 13.1, 13.1], "log10_prefactor": 16.1}, {"step": "2 H* → H2*", "times": "2", "values": "as above"}, {"step": "H2* → H2(g)", "times": "2", "values": "as above"}, {"step": "Ti* → Ti(s)", "times": "1/4", "values": "as above"}, {"step": "TiSi2(s) → TiSi(s) + Si*", "times": "1/2", "reaction_energy_eV": {"rev-vdW-DF2": 0.1, "r²SCAN+rVV10": 0.0, "optB88-vdW": -0.03, "RPBE": 0.07}}, {"step": "1/2 Ti(s) + Si* → 1/2 TiSi2(s)", "times": "1/2", "values": "as above"}]}, "by_thermodynamics": {"about": "Each reactant's most favourable overall reaction by itself or with the film, whatever its rate, among the calculated solids and this network's gases, by rev-vdW-DF2's free energy at 300 °C.", "TiCpCl3": {"reaction": "19/12 TiSi2(s) + TiCpCl3(g) → 19/6 SiC(s) + 11/6 TiC(s) + 3/4 TiCl4(g) + 5/2 H2(g)", "electronic energy, and free energy at 200, 300 and 400 °C with each gas at 1 bar, in eV": {"rev-vdW-DF2": [-2.31, -3.86, -4.05, -4.25], "r²SCAN+rVV10": [-2.66, -4.21, -4.41, -4.6], "optB88-vdW": [-2.83, -4.38, -4.57, -4.77], "RPBE": [-0.76, -2.31, -2.51, -2.7]}, "agreement": "The functionals agree on the sign at 300 °C, where they differ by up to 2.06 eV, or 53% of its mean size."}, "SiH2Cl2": {"reaction": "1/2 TiSi2(s) + SiH2Cl2(g) → 2 Si(s) + 1/2 TiCl4(g) + H2(g)", "electronic energy, and free energy at 200, 300 and 400 °C with each gas at 1 bar, in eV": {"rev-vdW-DF2": [-0.24, -0.46, -0.5, -0.54], "r²SCAN+rVV10": [-0.2, -0.42, -0.46, -0.5], "optB88-vdW": [-0.43, -0.65, -0.69, -0.73], "RPBE": [-0.13, -0.35, -0.39, -0.43]}, "agreement": "The functionals agree on the sign at 300 °C, where they differ by up to 0.30 eV, or 59% of its mean size."}}, "decomposition_in_the_gas": {"method": "Single points in Gaussian bases in our DFT code, on PBE0-D3(BJ) structures, for the single steps that a search with the learned potential OrbMol-v2 found likeliest. Saddles have transition-state theory's rates, and bonds that break without one a ceiling, from rejoining at every collision. The rates are for 10 Pa of the vapour in 100 Pa of N2, and are forward ones alone, so less is lost where the products rejoin. Surfaces, chains and routes of several steps aren't counted, and can be far faster. Against 5 measured rates of silanes' and aluminium alkyls' eliminations at high pressure, the rates were off by a mean factor of 18.1 in ωB97M-V, 19.8 in PBE0-D3(BJ) and 86.0 in r²SCAN-D4. As free-energy barriers, in ωB97M-V, 8 differences between them of over 0.2 eV (0.68 on average) were 29% off, and 100% had the right sign. So ωB97M-V missed our pass mark (tenfold, with differences under 50% off and 85% right in sign). No transition metal's rate was checked, nor the slowing at low pressure. These rates aren't in the simulation.", "TiCpCl3": {"fastest_at_400_°C": "TiCpCl3 → TiCl3 + Cp", "doubts": ["Some of these results are doubtful; see the notes after them."], "log10 of a ceiling on the calculated channels' forward rate per second at 200, 300 and 400 °C": {"ωB97M-V": [-12.3, -6.8, -3.0], "PBE0-D3(BJ)": [-13.6, -7.9, -3.9], "r²SCAN-D4": [-15.0, -9.1, -4.9], "ωB97M(2)": [-17.0, -10.7, -6.3], "CCSD(T)": [-16.8, -10.5, -6.1]}, "notes_on_the_results": {"doubts": ["ωB97M-V's energy of TiCpCl3 → TiCl3 + Cp is 40 kJ/mol below CCSD(T)'s 346 (both electronic), so the main value is unsure."]}}, "SiH2Cl2": {"fastest_at_400_°C": "SiH2Cl2 → SiHCl + HCl", "log10 of the calculated channels' forward rate per second at 200, 300 and 400 °C": {"ωB97M-V": [-18.9, -13.3, -9.4], "PBE0-D3(BJ)": [-17.4, -12.1, -8.4], "r²SCAN-D4": [-18.2, -12.7, -8.9], "ωB97M(2)": [-19.7, -14.0, -10.0], "CCSD(T)": [-19.3, -13.6, -9.7]}}}}, "simulated_growth": {"about": "Simulated every 25 °C. Growth is the metal's atoms a nm² in the last cycle, and counts from 0.15. It's unlimited, as in chemical vapour deposition, if it's over 30 or if a dose of the precursor by itself still deposits over a quarter as much after 200 to 1,900 s of it, on the shared steps, which lack any traps or routes that this cycle's add. That deposit may then still be changing, by tenfold or more. What one reactant deposits otherwise is named at about that share, and etching is a net loss of the metal. Such rates assume an endless supply of gas. Self-limited growth needn't be saturated, since the cycle may clear the residues that stop a reactant by itself. A window is where growth is self-limited, the metal's share of the deposit is within 9 at.% of the film's, the precursor doesn't go on depositing with its residues, and no foreign solid is named. One is named only if it's favoured at the end of every dose (in unlimited growth, of the precursor's), among the elements and the incomplete set of compounds, nearly all binary, that were calculated. The face also has to hold over one atom a nm² of each of its foreign elements, even if only in whole ligands, so a solid may be favoured within a window too. Of several, the one that gains most for each of its atoms is named, though another may be more stable. All four functionals put every checked deposition from a halide, a carbonyl or RuO4 too far uphill, by about half of its enthalpy's mean size, so a lack of growth, or etching, may be false even where they agree.", "doubt": "The precursor's carbon has no sink in the model's main runs, so any that stays shuts the face, and limits the growth by assumption. A lack of deposition by the precursor alone, or a window's upper end, is therefore no sign that it's stable. In the other limit, if its carbon can also become graphite with no barrier, which may be too easy, the precursor alone first goes on depositing at 475 °C in rev-vdW-DF2. Only bare C atoms and chains become graphite, so any other fragments can jam the face, and delay that by over 100 K. Near or below the simulated amounts of Cl* and SiCl*, DFT's layers rebuild the face or react, so their saturation is unsure, and a real face may go on reacting.", "rev-vdW-DF2": {"outcomes": {"50 to 125 °C": "no growth of TiSi2, with solid TiCl3 favoured", "150 to 250 °C": "no growth of TiSi2", "275 °C": "no growth of TiSi2, with solid SiC favoured", "300 to 625 °C": "no growth of TiSi2, with solid C favoured", "650 °C": "no growth of TiSi2, with solid SiC favoured"}, "°C": [100, 150, 200, 250, 300, 350, 400], "Ti in a cycle": [0, 0, 0, -0.0057, 0, 0, 0], "Si in a cycle": [0, 0, 0, -0.011, 0, 0, 0], "Ti from the precursor alone, with no sink for its carbon": [0, 0, -0.0054, 0.022, 0, 0, 0], "Ti from the precursor alone, if its residues can form solids, and its carbon graphite, with no barrier": [0, 0, -0.0058, 0.018, 0.06, 0.091, 0.098], "still_changing_in_the_last_cycle": "250 °C", "C left in broken ligands by its first dose": [0, 0, 0, 0.028, 0.6, 4.9, 4.3], "at_400_°C_where_the_cycles_give_no_growth": {"left_on_each_nm2": {"Si*": 13, "CHCC*": 4.5, "C*": 0.39, "C2*": 0.2}, "most_limiting_step": "C2H2* → C2H2(g), in the dose and purge of SiH2Cl2. Its barrier on the bare face is 2.42 eV. Made ten times faster both ways, it raises the growth a few cycles later from 0.0022 to 0.0046, the most of 3 tried that pile up no residue. Over the last 20 of 200 more cycles the mean growth is 0.0055 with that haste, and 0.0021 without."}}, "r²SCAN+rVV10": {"outcomes": {"50 to 200 °C": "no growth of TiSi2, with solid TiCl3 favoured", "225 to 300 °C": "no growth of TiSi2", "325 to 650 °C": "no growth of TiSi2, with solid SiC favoured"}, "°C": [100, 150, 200, 250, 300, 350, 400], "Ti in a cycle": [0, 0, 0, 0, 0, 0, 0], "Si in a cycle": [0, 0, 0, 0, -0.0052, 0, 0], "Ti from the precursor alone, with no sink for its carbon": [0, 0, 0, 0, 0.0087, 0, 0], "Ti from the precursor alone, if its residues can form solids, and its carbon graphite, with no barrier": [0, 0, 0, -0.0056, 0.013, 0.18, 0.3], "still_changing_in_the_last_cycle": "325 °C", "C left in broken ligands by its first dose": [0, 0, 0, 0.049, 0.43, 5.3, 6.0], "at_400_°C_where_the_cycles_give_no_growth": {"left_on_each_nm2": {"Si*": 14, "CHCC*": 2.4, "C*": 1.8, "C2*": 0.16}, "most_limiting_step": "The face is still slowly filling with C, of which the doses remove less than they bring."}}, "optB88-vdW": {"outcomes": {"50 to 200 °C": "no growth of TiSi2, with solid TiCl3 favoured", "225 °C": "no growth of TiSi2", "250 to 325 °C": "no growth of TiSi2, with solid SiC favoured", "350 to 575 °C": "no growth of TiSi2, with solid C favoured", "600 to 650 °C": "no growth of TiSi2, with solid SiC favoured"}, "°C": [100, 150, 200, 250, 300, 350, 400], "Ti in a cycle": [0, 0, 0, 0, 0, 0, 0], "Si in a cycle": [0, 0, -0.0096, 0, 0, 0, 0], "Ti from the precursor alone, with no sink for its carbon": [0, 0, 0, 0.022, 0, 0, 0], "Ti from the precursor alone, if its residues can form solids, and its carbon graphite, with no barrier": [0, 0, 0, 0.015, 0.18, 0.31, 0.3], "still_changing_in_the_last_cycle": "225 °C", "C left in broken ligands by its first dose": [0, 0, 0, 0.067, 2.2, 5.4, 4.5], "at_400_°C_where_the_cycles_give_no_growth": {"left_on_each_nm2": {"Si*": 13, "CHCC*": 3.8, "C*": 0.88, "C2*": 0.19}, "most_limiting_step": "C2H2* → C2H2(g), in the dose and purge of SiH2Cl2. Its barrier on the bare face is 2.34 eV. Made ten times faster both ways, it raises the growth a few cycles later from 0.0014 to 0.0022, the most of 3 tried that pile up no residue. Over the last 20 of 200 more cycles the mean growth is 0.0035 with that haste, and 0.0012 without."}}, "RPBE": {"outcomes": {"50 to 650 °C": "no growth of TiSi2"}, "°C": [100, 150, 200, 250, 300, 350, 400], "Ti in a cycle": [0, 0, 0, 0, 0, 0, 0], "Si in a cycle": [0, 0, 0, 0, 0, 0, 0], "Ti from the precursor alone, with no sink for its carbon": [0, 0, 0, 0, 0, 0, 0], "Ti from the precursor alone, if its residues can form solids, and its carbon graphite, with no barrier": [0, 0, 0, 0, 0, 0, 0], "C left in broken ligands by its first dose": [0, 0, 0, 0, 0, 0, 0], "at_400_°C_where_the_cycles_give_no_growth": {"left_on_each_nm2": {"Si*": 3.8}}}, "rev-vdW-DF2, if every adsorbate crowds every other": {"50 to 250 °C": "no growth of TiSi2", "275 °C": "no growth of TiSi2, with solid SiC favoured", "300 to 550 °C": "no growth of TiSi2, with solid C favoured", "575 to 650 °C": "no growth of TiSi2"}, "rev-vdW-DF2, if a metal atom can join or leave the film with one halogen, as at a kink": {"50 to 125 °C": "no growth of TiSi2, with solid TiCl3 favoured", "150 to 225 °C": "no growth of TiSi2", "250 to 275 °C": "no growth of TiSi2, with solid SiC favoured", "300 to 625 °C": "no growth of TiSi2, with solid C favoured", "650 °C": "no growth of TiSi2, with solid SiC favoured"}}, "one_simulated_cycle": {"about": "Cycle 100 of rev-vdW-DF2's simulation at 400 °C, on each nm². Only the largest amounts are given.", "doses": [{"dose": "TiCpCl3", "gases_given_off_less_taken_up": {"H2(g)": 0.033, "SiCl2(g)": 0.011, "TiCpCl3(g)": -0.0077}, "left_after_its_purge": {"Si*": 13, "CHCC*": 4.5, "C*": 0.37, "C2*": 0.26}, "change_in_solids": {}}, {"dose": "SiH2Cl2", "gases_given_off_less_taken_up": {"SiH2Cl2(g)": -140, "SiCl2(g)": 140, "H2(g)": 140, "C2H2(g)": 0.013, "HCl(g)": 0.013, "TiCl4(g)": 0.0051}, "left_after_its_purge": {"Si*": 13, "CHCC*": 4.5, "C*": 0.39, "C2*": 0.2, "CCHCHC*": 0.051}, "change_in_solids": {}}], "atoms_still_piling_up_in_each_cycle": {"C": 0.012, "H": 0.0054}}, "simulated_window_up_to_400_°C": {"rev-vdW-DF2": "none", "r²SCAN+rVV10": "none", "optB88-vdW": "none", "RPBE": "none", "agreement": "No functional has one.", "rev-vdW-DF2, if every adsorbate crowds every other": "none", "rev-vdW-DF2, if a metal atom can join or leave the film with one halogen, as at a kink": "none"}}